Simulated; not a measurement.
{"formula": "CsCr5Te8", "space_group": "C2/m", "property": "orbital make-up of the electronic states", "method": {"name": "r²SCAN+rVV10, with Löwdin's projections of the states", "program": "our DFT code", "known_error": "In our tests on 61 crystals, our DFT code and VASP agreed within 0.05 eV on a centre and 1 point on a share nine times in ten, but another choice of orbitals often changes a share by 10 to 60% of itself, and typically moves a centre by 0.1 eV, or by 0.3 for an early metal's d and 0.7 for a metal's p."}, "notes": ["Our DFT code projects the states on free atoms' orbitals, made orthogonal by Löwdin's method, and our own script averages over energy, so counts and shares are approximate.", "A shell's centre is the mean energy of the middle 80% of its filled states, over all its element's atoms, and its marks are the means around their 10% and 90% points. Its count includes its share of the bonds, so a formally empty shell has one too.", "Energies are from the Fermi level, and states are counted down to −17 eV. A shell may have gaps between its marks, so its centre is a mean and needn't be a level. Weight in a distant band can pull a mark far out, and the centre too.", "Densities of states are of both spins, and are converged to about 5%, except beside narrow peaks and in dips. Those at the Fermi level are averaged over about 0.1 eV, so beside a steep edge they take in its tail.", "The empty d shell of Cs isn't projected on, though those of Ca, Sr and Ba are. So the other atoms' figures take in part of that weight, and can read up to about a fifth higher than they would beside one of those three.", "The rest of the states lies in shells that aren't named, such as most elements' outer s, or in no orbital, as between the atoms. Most metals' empty p shells aren't projected on, so their neighbours' counts and shares take in part of that weight.", "These states are calculated without spin–orbit coupling, which would split Cs 5p and Te 5p.", "The remaining notes are on the crystal's structure and ground state.", "r²SCAN+rVV10 can give a metal moments that are too large, or that the real one lacks, and can choose the wrong order.", "r²SCAN's large moments on Cr made several metals' volumes over 5% too large in our tests."], "structure": {"cell": {"a": 20.469, "b": 3.993, "c": 9.714, "beta": 104.17}, "sites": [["Cs", "2a", 0, 0, 0], ["Cr", "2d", 0, 0.5, 0.5], ["Cr", "4i", 0.1598, 0, 0.4853], ["Cr", "4i", 0.2041, 0, 0.8318], ["Te", "4i", 0.0735, 0, 0.6583], ["Te", "4i", 0.2607, 0, 0.3418], ["Te", "4i", 0.3291, 0, 0.0076], ["Te", "4i", 0.411, 0, 0.6688]], "relaxed_in": "r²SCAN+rVV10", "starting_structure": "a calculated one from the Materials Project"}, "values": {"filled_shells": {"Cs 5p": {"electrons_per_atom": 6.0, "centre_eV": -9.37, "lower_mark_eV": -9.8, "upper_mark_eV": -9.2}, "Cr 3d": {"electrons_per_atom": 4.9, "centre_eV": -2.37, "lower_mark_eV": -4.3, "upper_mark_eV": -1.3}, "Te 5s": {"electrons_per_atom": 1.8, "centre_eV": -11.35, "lower_mark_eV": -12.2, "upper_mark_eV": -8.9}, "Te 5p": {"electrons_per_atom": 4.5, "centre_eV": -2.93, "lower_mark_eV": -4.9, "upper_mark_eV": -1.1}}, "states_at_the_fermi_level_per_eV_per_atom": 0.21, "mean_states_per_eV_per_atom_in_ranges_from_the_fermi_level": {"−1.5 to 0 eV": 0.48, "−0.3 to 0 eV": 0.19, "0 to 0.3 eV": 0.22, "0 to 1.5 eV": 0.39}, "shares_at_the_fermi_level_percent": {"Te 5p": 58, "Cr 3d": 35, "Te 5s": 3, "the rest": 4}, "states_at_the_fermi_level_per_eV_per_atom_of_its_element": {"Cr 3d": 0.21, "Te 5s": 0.011, "Te 5p": 0.21}}, "ground_state": {"method": "r²SCAN+rVV10", "program": "our DFT code", "energy_above_hull_meV_per_atom": 0, "magnetic_order": "ferromagnetic"}, "notes_on_the_results": {"notes": ["Within 1.5 eV of the Fermi level the density of states, per eV and atom and averaged over about 0.1 eV, is highest (1.18) at the lower end of that range. Within 1.5 eV of the Fermi level it is lowest (0.17) at −0.20 eV."]}, "run_times": {"this_property": ["Our DFT code, r²SCAN+rVV10 single point with density of states (14 atoms, 324 k-points, 2,023-point k-mesh for the density of states, spin-polarised): 5.4 min on 16 vCPUs (AMD EPYC)."]}}